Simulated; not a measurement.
{"formula": "Na2TlMnCl6", "space_group": "R3", "property": "magnetic ground state among collinear orders", "method": {"name": "r²SCAN+U+rVV10 (U = 1.7 eV on Mn)", "program": "dft", "known_error": "On oxides and halides with a U in our tests, it told rightly whether a magnet has a net moment or is an antiferromagnet in 158 of 184, missed measured ordered moments by 0.3 μB on average, and gave an order to 10 of 11 that really have none. Its competing phases and elements may have used any of our builds. Put on one zero, their energies agreed within 0.13 meV per atom in nine of ten, but about one magnetic run in fifty ended in another state."}, "notes": ["The moments are spins alone, and a site's is that within a sphere whose radius is about 0.4 of its atom's shortest bond.", "A label such as Mn1 counts that element's sites, in the structure's order.", "The values with spin–orbit coupling rest on a further run, with no atom moved and the spins started along c. All the others leave it out.", "In our tests on five chlorides and bromides, the gap in r²SCAN with a U was up to 1.5 eV too narrow."], "caution": "Some of these results are doubtful; see the notes after them.", "structure": {"cell": {"a": 6.809, "c": 37.653}, "sites": [["Na", "3a", 0, 0, 0], ["Na", "3a", 0, 0, 0.2431], ["Na", "3a", 0, 0, 0.493], ["Na", "3a", 0, 0, 0.7414], ["Tl", "3a", 0, 0, 0.1472], ["Tl", "3a", 0, 0, 0.645], ["Mn", "3a", 0, 0, 0.3975], ["Mn", "3a", 0, 0, 0.897], ["Cl", "9b", 0.0034, 0.292, 0.4359], ["Cl", "9b", 0.016, 0.6722, 0.5369], ["Cl", "9b", 0.041, 0.358, 0.6135], ["Cl", "9b", 0.0474, 0.7098, 0.3567]], "relaxed_in": "r²SCAN+U+rVV10 (U = 1.7 eV on Mn)", "starting_structure": "a calculated one from the Alexandria database"}, "values": {"magnetic_order": "antiferromagnetic", "kind_of_order_is_decided_in_this_method": true, "net_moment_μB_per_formula_unit": 0.0, "site_moments_μB": {"Mn1": [4.4, -4.4], "Mn2": [4.38, -4.38]}, "with_spin_orbit": {"sizes_of_spin_moments_μB": {"Mn": 4.39}}, "without_it_on_the_same_k_points": {"sizes_of_spin_moments_μB": {"Mn": 4.39}}, "list_of_orders_from_another_structure_or_filling": [{"order": "parallel spins", "energy_meV_per_magnetic_atom": 0}, {"order": "the ground state's order (spins opposed in none of the Mn–Mn pairs at 6.83 Å and half at 7.29 Å)", "energy_meV_per_magnetic_atom": 35}, {"order": "spins opposed in 2/3 of the Mn–Mn pairs at 6.83 Å and 2/3 at 7.29 Å", "energy_meV_per_magnetic_atom": 50}, {"order": "spins opposed in none of the Mn–Mn pairs at 6.83 Å and all at 7.29 Å", "energy_meV_per_magnetic_atom": 57}]}, "ground_state": {"method": "r²SCAN+U+rVV10", "program": "dft", "energy_above_hull_meV_per_atom": 60}, "notes_on_the_results": {"notes": ["By their coarse meshes of k-points, the list's energies can be several meV off.", "The runs in the list of orders had another structure, spin state or filling of the orbitals than the ground state, so their energies don't measure the coupling of its spins.", "The crystal's relaxation began in space group P1 with 10 atoms in the primitive cell, and ended within 0.03 Å of the higher symmetry of space group R3.", "Spins are parallel out to 7.39 Å, and opposed in all of the Mn1–Mn2 pairs at 7.42 Å and in none at 10.05 Å. The spins form (001) layers 6.3 Å apart, two up and two down. With its spins parallel, the net moment is 5.00 μB per formula unit, which counts the spin outside the spheres too.", "This is the lowest state found from nine collinear starts. The list's distances and energies, per Mn, are from rougher runs with fewer k-points, on the structure to which parallel spins first relaxed. With the two compared states relaxed and with the full k-points, this state lies 6.0 meV per Mn below parallel spins. The list leaves out further states, from +78 up. In the list, the state at 0 is a metal.", "This order ends lower than in the list, after a relaxation that strains the crystal by up to 2.3% and shifts atoms by up to 0.33 Å.", "Parallel spins gain 48 meV per Mn by a distortion that changes the crystal's symmetry, to which an opposed order led, and the comparison allows for that."]}}